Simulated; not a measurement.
{"reaction": "PtCpMe3 → PtMe3 + Cp", "what": "Loss of Cp from (cyclopentadienyl)trimethylplatinum as a radical, in the gas", "ligands": {"Cp": "cyclopentadienyl", "Me": "methyl"}, "about": "Each species is calculated as one uncharged molecule in vacuum, in its lowest form found, whatever its form in a real solid, liquid or vapour. Molecules are chosen to fill series, and some have never been made.", "series": ["Loss of Cp from MCpMe3 as a radical, in the gas", "Loss of X from PtMe3X as a radical, in the gas"], "method": {"program": "The DFT code, in Gaussian basis sets, with all electrons and scalar relativity (X2C).", "structures": "Shapes, conformers and spins were searched with the learned potential OrbMol-v2. The lowest few of each spin were then relaxed in PBE0-D3(BJ), which also gave the harmonic vibrations. That used x2c-TZVPPall on C and H, and the energies' basis on other atoms.", "energies": "Single points on those structures, each with a search for lower electronic states, in x2c-TZVPPall (quadruple zeta from K on) with added diffuse functions, and with no counterpoise correction. Open shells are unrestricted, and so is a singlet where that lowers it. Each species has the spin that is lowest in ωB97M-V, which is the main method. ωB97M(2) is a double hybrid. Its second-order term can fail badly for a partly filled d shell, above all in the first row.", "CCSD(T)": "On restricted Hartree–Fock orbitals, in x2c-TZVPPall, plus MP2's change on going to x2c-QZVPPall with added diffuse functions. Hf to Hg instead have cc-pwCVTZ-PP and cc-pwCVQZ-PP, with core potentials. The valence is correlated, with any shells just under it, and the rest is frozen. It isn't extrapolated to a complete basis.", "thermal_terms": "An ideal gas at 1 bar, of rigid rotors with PBE0-D3(BJ)'s unscaled harmonic vibrations. The entropy of modes under about 100 cm⁻¹ is damped by Grimme's formula. Only one conformer counts, so entropies and free energies of floppy molecules are rough. All the methods share these terms, and the spin–orbit shift.", "charges_and_bond_orders": "Intrinsic charges and spin populations come from the DFT code's own form of intrinsic atomic orbitals, and bond orders are Wiberg–Mayer indices in similar orbitals.", "spin_orbit_coupling": "Its shift is that of self-consistent two-component PBE0, in a triple-zeta basis with spin–orbit core potentials on heavy atoms. A light degenerate radical has its first-order lowering instead, and a free F, Cl or Br atom has its hydride's shift plus that lowering (an atom's from the DFT code's built-in PBE atom)."}, "check_against_measurements": "This reaction counts as unchecked, as the check had too few cases like it. On 30 measured transition metals' bond enthalpies (nearly all to F, Cl or methyl, and none of them to Zr or Hf), ωB97M-V is off by a mean of 18 kJ/mol (4.8%), and passes the marks that were set beforehand.", "check_of_the_search": "Of 139 random reactions that were searched again, with 2.5 times the effort and other random starts, 0 of 263 species and 2 of 32 saddles came out over 4 kJ/mol lower. The largest fall in a barrier was 41 kJ/mol (13%). The reaction enthalpies moved by a mean of 0.1 kJ/mol (0.04%). That leaves out 1 whose repeat hadn't ended.", "doubts": ["Some of these results are doubtful; see the notes after them."], "products_less_reactants": {"enthalpy_at_298_K_kJ_per_mol": {"ωB97M-V": 308.2, "PBE0-D3(BJ)": 296.9, "r²SCAN-D4": 281.7, "ωB97M(2)": 344.0, "CCSD(T)": 322.6}, "agreement": "The 5 values agree on its sign. They span 62 kJ/mol, or 20% of ωB97M-V's.", "its_parts_kJ_per_mol": {"ωB97M-V electronic energy": 331.9, "spin–orbit shift": -2.9, "PBE0-D3(BJ) zero-point energy": -26.2, "heating to 298 K": 5.3}, "PBE0-D3(BJ)_entropy_at_298_K_J_per_mol_K": 215, "ωB97M-V_Gibbs_energy_at_1_bar_kJ_per_mol": {"298 K": 244, "500 K": 201, "700 K": 158}, "D3(BJ)_dispersion's_part_of_PBE0's_value_kJ_per_mol": 23.0}, "the_broken_bond_in_PBE0-D3(BJ)": {"ligand": "Cp", "binds": "by 5 of its 5 possible donor atoms", "distances_Å": {"Pt–C": [2.315, 2.319, 2.319, 2.319, 2.32]}, "sum_of_those_bonds'_orders": 0.82, "ligand's_intrinsic_charge_e": -0.43, "ligand's_Bader_charge_e": -0.19, "electronic_energy_to_part_the_unrelaxed_fragments_kJ_per_mol": 464, "their_relaxation_afterwards_kJ_per_mol": {"the rest": -127, "the ligand": -15}}, "ceilings_on_the_rate": {"method": "A rough ceiling, as no path was searched: the equilibrium constant, times the rate at which the two products would rejoin if every collision of hard spheres 5 Å across did so, and at most kT/h. A barrier to rejoining, a change of spin or the need to line up makes the real rate lower, perhaps by powers of ten. It's the forward rate alone, in the high-pressure limit, so a small molecule at a reactor's pressure can be far slower, and a surface far faster. The rates aren't checked against measurements, and an error of 10 kJ/mol changes one 8-fold at 300 °C. The methods share their entropies, whose error can be tenfold too, and isn't in the spread.", "200 °C": {"log10_of_the_rate_per_s": {"PBE0-D3(BJ)": -11.8, "r²SCAN-D4": -10.1, "ωB97M(2)": -17.0, "CCSD(T)": -14.7}, "spread_across_methods_in_powers_of_ten": 6.9, "in_ωB97M-V": {"set_by": "the products' parting", "ΔH_kJ_per_mol": 309, "log10_of_the_prefactor_of_exp(−ΔH/RT)_per_s": 21.0}}, "300 °C": {"log10_of_the_rate_per_s": {"PBE0-D3(BJ)": -6.1, "r²SCAN-D4": -4.8, "ωB97M(2)": -10.4, "CCSD(T)": -8.5}, "spread_across_methods_in_powers_of_ten": 5.7, "in_ωB97M-V": {"set_by": "the products' parting", "ΔH_kJ_per_mol": 308, "log10_of_the_prefactor_of_exp(−ΔH/RT)_per_s": 20.9}}, "400 °C": {"log10_of_the_rate_per_s": {"PBE0-D3(BJ)": -2.1, "r²SCAN-D4": -1.0, "ωB97M(2)": -5.8, "CCSD(T)": -4.1}, "spread_across_methods_in_powers_of_ten": 4.8, "in_ωB97M-V": {"set_by": "the products' parting", "ΔH_kJ_per_mol": 308, "log10_of_the_prefactor_of_exp(−ΔH/RT)_per_s": 20.9}}}, "species": [{"species": "PtCpMe3", "name": "(cyclopentadienyl)trimethylplatinum", "formula": "C8H14Pt", "spin": "singlet", "spins_tried": ["singlet", "triplet", "quintet"], "starts_relaxed": {"by the learned potential": 36, "by DFT, until clearly higher": 3}, "in_PBE0-D3(BJ)": {"bonds_to_the_centre": [{"ligand": "Cp", "count": 1, "binds": "by 5 of its 5 possible donor atoms", "distances_Å": {"Pt–C": [2.315, 2.319, 2.319, 2.319, 2.32]}, "sum_of_those_bonds'_orders": 0.82, "ligand's_intrinsic_charge_e": -0.43}, {"ligand": "Me", "count": 3, "distances_Å": {"Pt–C": 2.048}, "bond_order": 0.72, "relaxed_force_constant_N_per_m": 254, "ligand's_intrinsic_charge_e": -0.2}], "angles_degrees": {"C–Pt–C": [85], "C–Pt–Cp": [128, 129]}, "centre's_charge_e": {"intrinsic": 1.02, "Bader": 0.53}, "dipole_moment_D": 1.57, "highest_filled_level_eV": -6.34, "orbital_gap_eV": 6.05, "zero_point_energy_kJ_per_mol": 511.5, "entropy_at_298_K_J_per_mol_K": 453, "strongest_harmonic_infrared_bands_[cm⁻¹,km/mol]": [[808, 114], [1474, 33], [3042, 134], [3130, 70], [3149, 69]], "atoms_Å": "Pt 0.000 0.000 0.000; C -1.295 0.306 1.899; C -2.115 -0.279 0.909; C -2.220 0.649 -0.175; C -1.463 1.793 0.161; C -0.874 1.587 1.442; H -1.013 -0.151 2.834; H -2.590 -1.245 0.967; H -2.787 0.506 -1.081; H -1.333 2.666 -0.458; H -0.260 2.288 1.982; C 1.409 0.896 -1.186; H 2.180 0.195 -1.501; H 1.878 1.710 -0.630; H 0.919 1.301 -2.073; C 0.095 -1.534 -1.359; H -0.393 -2.414 -0.937; H -0.423 -1.238 -2.273; H 1.124 -1.790 -1.608; C 1.585 -0.934 0.900; H 2.354 -1.216 0.182; H 2.024 -0.259 1.637; H 1.228 -1.835 1.403"}}, {"species": "PtMe3", "name": "trimethylplatinum", "formula": "C3H9Pt", "spin": "doublet", "⟨S²⟩_in_ωB97M-V": 0.754, "spins_tried": ["doublet", "quartet"], "starts_relaxed": {"by the learned potential": 22, "by DFT, until clearly higher": 2}, "in_PBE0-D3(BJ)": {"bonds_to_the_centre": [{"ligand": "Me", "count": 2, "distances_Å": {"Pt–C": 2.05}, "bond_order": 0.76, "relaxed_force_constant_N_per_m": 204, "ligand's_intrinsic_charge_e": -0.28}, {"ligand": "Me", "count": 1, "distances_Å": {"Pt–C": 1.981}, "bond_order": 0.96, "relaxed_force_constant_N_per_m": 288, "ligand's_intrinsic_charge_e": -0.07}], "angles_degrees": {"C–Pt–C": [97, 144]}, "centre's_charge_e": {"intrinsic": 0.63, "Bader": 0.33}, "centre's_intrinsic_spin_population": 0.42, "dipole_moment_D": 0.16, "highest_filled_level_eV": -5.56, "orbital_gap_eV": 2.95, "zero_point_energy_kJ_per_mol": 279.9, "entropy_at_298_K_J_per_mol_K": 382, "strongest_harmonic_infrared_bands_[cm⁻¹,km/mol]": [[1167, 36], [1263, 22], [3011, 26], [3098, 20], [3144, 26]], "atoms_Å": "Pt 0.000 0.000 0.000; C -1.235 1.230 1.079; H -0.836 1.259 2.099; H -1.284 2.237 0.667; H -2.236 0.786 1.095; C 1.554 1.226 -0.095; H 1.320 2.035 -0.788; H 1.745 1.625 0.903; H 2.421 0.664 -0.447; C 0.259 -0.891 -1.828; H 1.137 -1.541 -1.743; H 0.406 -0.166 -2.627; H -0.624 -1.504 -2.039"}}, {"species": "Cp", "name": "cyclopentadienyl radical", "formula": "C5H5", "smiles": "[CH]1C=CC=C1", "spin": "doublet", "⟨S²⟩_in_ωB97M-V": 0.767}], "notes_on_the_results": {"doubts": ["The reaction energy by ωB97M(2) lies 36 kJ/mol outside the range of ωB97M-V, PBE0-D3(BJ) and r²SCAN-D4. Either side may be wrong, as where one determinant describes a species badly."]}, "run_times": ["search over shapes, conformers and spins, with the learned potential OrbMol-v2, 3 runs (10 to 23 atoms): 20 to 107 s each on 4 vCPUs (AMD EPYC, Intel Xeon).", "PBE0-D3(BJ) relaxations and vibrations, in the DFT code, 2 runs (13 to 23 atoms): 154 to 543 s each on 8 vCPUs (AMD EPYC).", "single points in four functionals, with PBE0's charges and bond orders, in the DFT code, 2 runs (13 to 23 atoms): 92 to 387 s each on 8 vCPUs (AMD EPYC).", "PBE0-D3(BJ) relaxations and vibrations, in the DFT code (10 atoms): 28 s on 4 vCPUs (AMD EPYC).", "single points in four functionals, with PBE0's charges and bond orders, in the DFT code (10 atoms): 54 s on 4 vCPUs (AMD EPYC).", "PBE0 single points without and with spin–orbit coupling, in the DFT code (23 atoms): 27 s on 8 vCPUs (AMD EPYC).", "CCSD(T) in a triple-zeta basis, and MP2 in a quadruple-zeta one, in the DFT code (23 atoms): 37 s on one H200.", "PBE0 single points without and with spin–orbit coupling, in the DFT code, 2 runs (10 to 13 atoms): 14 to 34 s each on 4 vCPUs (AMD EPYC).", "CCSD(T) in a triple-zeta basis, and MP2 in a quadruple-zeta one, in the DFT code (13 atoms): 351 s on 16 vCPUs (AMD EPYC).", "CCSD(T) in a triple-zeta basis, and MP2 in a quadruple-zeta one, in the DFT code (10 atoms): 66 s on 8 vCPUs (AMD EPYC).", "PBE0-D3(BJ) single points of the two unrelaxed fragments, in the DFT code (13 atoms): 29 s on 8 vCPUs (Intel Xeon)."]}